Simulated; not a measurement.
{"formula": "MnPd", "space_group": "P4/mmm", "property": "phonon spectrum", "method": {"name": "harmonic phonons by finite displacements in r²SCAN", "program": "The DFT code for the forces and phonopy 4.13 for the interpolation, with our own scripts for the force constants and sums", "known_error": "In our tests on crystals that r²SCAN makes magnetic metals, the highest optical frequency at Γ, without any longitudinal shift, was typically 4% from the measured one and at worst 19% (12 crystals), but it gave a stable ferromagnet (hcp Co) a large imaginary mode in two programs."}, "notes": ["The force constants are from frozen waves at 10 distinct wavevectors, on a superlattice that is at least 10 Å across.", "The electrons are smeared by 0.15 eV, which weakens any anomaly that comes from the Fermi surface.", "The sums over the modes are given whether or not the crystal survives to each temperature, and leave out anharmonicity, thermal expansion, the electrons' part and the spins' part.", "The k-points can move a metal's low modes far: in our tests a denser mesh raised one by half in one metal, and made a large imaginary one real in another.", "An instability that the Fermi surface causes between the calculated wavevectors could be missed, as could a weak one to a uniform strain.", "The Debye temperature is that of a Debye spectrum with the same mean frequency, and can lie far from the usual one, which rests on the sound waves.", "The dispersion's lines are in the reciprocal axes of the conventional cell, and run from Γ up to the wave that doubles the primitive cell. A point with * is interpolated, which is least sure for the lowest branches, and can make a real mode imaginary.", "The remaining notes are on the crystal's structure and ground state.", "r²SCAN can give a metal moments that are too large, or that the real one lacks, and can choose the wrong order.", "r²SCAN's large moments on Mn made several metals' volumes over 5% too large in our tests."], "structure": {"cell": {"a": 2.847, "c": 3.626}, "sites": [["Mn", "1a", 0, 0, 0], ["Pd", "1d", 0.5, 0.5, 0.5]], "relaxed_in": "r²SCAN", "starting_structure": "a measured one from the Crystallography Open Database"}, "values": {"has_imaginary_modes": false, "highest_frequency_cm-1": 242, "optical_frequencies_at_gamma_cm-1": [179, 179, 224], "frequencies_at_zone_boundary_cm-1": {"R": [87, 113, 115, 142, 227, 234], "Z": [108, 108, 142, 164, 164, 242], "X": [113, 136, 157, 183, 203, 224], "A": [133, 181, 181, 196, 209, 209], "M": [144, 149, 149, 188, 229, 229]}, "dispersion_cm-1": {"(ζ, 0, 0)": {"ζ = 0": [0, 0, 0, 179, 179, 224], "ζ = 1/8*": [37, 49, 74, 176, 188, 221], "ζ = 1/4*": [73, 92, 133, 170, 206, 214], "ζ = 3/8*": [101, 123, 162, 171, 207, 220], "ζ = 1/2": [113, 136, 157, 183, 203, 224]}, "(ζ, ζ, 0)": {"ζ = 0": [0, 0, 0, 179, 179, 224], "ζ = 1/8*": [62, 67, 96, 183, 187, 218], "ζ = 1/4": [110, 116, 154, 195, 205, 207], "ζ = 3/8*": [139, 139, 156, 194, 220, 222], "ζ = 1/2": [144, 149, 149, 188, 229, 229]}, "(0, 0, ζ)": {"ζ = 0": [0, 0, 0, 179, 179, 224], "ζ = 1/8*": [37, 37, 56, 178, 178, 227], "ζ = 1/4*": [71, 71, 102, 175, 175, 234], "ζ = 3/8*": [97, 97, 132, 168, 168, 240], "ζ = 1/2": [108, 108, 142, 164, 164, 242]}}, "density_of_states": {"bin_width_cm-1": 20, "percent_of_modes": [0, 0, 1, 2, 6, 11, 14, 15, 9, 10, 19, 12, 0]}, "mean_frequency_cm-1": 163, "mean_frequency_by_element_cm-1": {"Mn": 185, "Pd": 140}, "debye_temperature_of_the_mean_frequency_K": 312, "widest_gap_cm-1": 0, "zero_point_energy_meV_per_atom": 30.2, "vibrational_free_energy_meV_per_atom": {"50 K": 30, "100 K": 27, "200 K": 9, "298 K": -20, "600 K": -153, "1000 K": -388}, "vibrational_entropy_J_per_K_mol_atoms": {"50 K": 2.4, "100 K": 10.2, "200 K": 23.8, "298 K": 32.9, "600 K": 49.9, "1000 K": 62.5}, "isochoric_heat_capacity_J_per_K_mol_atoms": {"50 K": 6.4, "100 K": 16.1, "200 K": 22.1, "298 K": 23.6, "600 K": 24.6, "1000 K": 24.8}, "isochoric_specific_heat_at_298_K_J_per_g_K": 0.293, "mean_on_site_force_constant_N_per_m": {"Mn": 116, "Pd": 134}, "rms_displacement_along_one_axis_at_298_K_Å": {"Mn": 0.075, "Pd": 0.071}, "rms_displacement_along_one_axis_at_0_K_Å": {"Mn": 0.043, "Pd": 0.035}, "rms_displacement_by_axis_at_298_K_Å": {"Mn": {"c": 0.073, "perpendicular to c": 0.076}, "Pd": {"c": 0.075, "perpendicular to c": 0.069}}}, "ground_state": {"method": "r²SCAN", "program": "dft", "energy_above_hull_meV_per_atom": 0, "magnetic_order": "antiferromagnetic"}, "notes_on_the_results": {"notes": ["The zone's boundary is listed only where a wave doubles the cell. The softest mode there has 76% of its kinetic energy on Pd and 24% on Mn. Pd moves furthest.", "The spectrum has no gap wider than 6 cm⁻¹.", "The forces are those of its calculated antiferromagnetic order at 0 K."]}, "run_times": {"this_property": ["r²SCAN single point (4 atoms, 3,920 k-points, spin-polarised): 42 s on 4 vCPUs (AMD EPYC).", "r²SCAN single point, 16 runs (spin-polarised): from 49 s (4 atoms, 3,920 k-points) to 6.4 min (16 atoms, 980 k-points) on 16 vCPUs (AMD EPYC), summing to 40 min.", "phonopy, phonon spectrum and thermal properties from given force constants (2 atoms): 2 s on 4 vCPUs (AMD EPYC).", "phonopy, phonon density of states from given force constants (2 atoms): 2 s on 4 vCPUs (AMD EPYC).", "phonopy, phonon dispersion from given force constants (2 atoms): 1 s on 4 vCPUs (AMD EPYC).", "Together these used 11 vCPU-hours."]}}